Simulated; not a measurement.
{"formula": "Cu2GeS3", "space_group": "Imm2", "property": "shifts of the vibrations at Γ with pressure", "method": {"name": "harmonic modes at Γ, from force constants by perturbation theory in r²SCAN, in cells with 2% less and more volume, with the shape and atoms relaxed", "program": "The DFT code, with our own scripts for the modes and their slopes", "known_error": "In our only test on a metal, Sb, the slope was nearly twice the measured one, while in 14 insulators without moments, half of 62 measured slopes, all under 10 cm⁻¹ per GPa, were met within 0.4."}, "notes": ["A Grüneisen parameter is −d ln ν/d ln V, and a slope is that times the frequency over the bulk modulus, both at zero pressure and 0 K.", "In our tests, two codes' Grüneisen parameters differed by up to 0.15 for lines above 170 cm⁻¹, and mostly by up to 0.4 for those from 90 to 150, and none under 90 was compared. For a line near 90 cm⁻¹ that pressure softens fast, they were −5.9 and −4.4.", "The k-points can move a metal's low modes far: in our tests a denser mesh raised one by half in one metal, and made a large imaginary one real in another.", "The remaining notes are on the crystal's structure and ground state.", "r²SCAN puts Cu's and Ag's filled d levels too high, so such a compound's gap is typically 0.6 to 1.1 eV too narrow, and can close."], "caution": "Some of these results are doubtful; see the notes after them.", "values": {"highest_mode_slope_cm-1_per_GPa": 6.5, "highest_mode_gruneisen_parameter": 1.34, "least_gruneisen_parameter_of_modes_from_50_cm-1": -0.9, "modes": [{"frequency_cm-1": 68, "symmetry": "A2", "allowed_in": "Raman", "gruneisen_parameter": -0.9, "slope_cm-1_per_GPa": -0.7, "kinetic_energy_and_motion": "Cu 81%, S 19%"}, {"frequency_cm-1": 96, "symmetry": "B1", "allowed_in": "Raman and infrared", "gruneisen_parameter": -0.3, "slope_cm-1_per_GPa": -0.4, "kinetic_energy_and_motion": "Ge 51%, Cu 31%, S 18%"}, {"frequency_cm-1": 103, "symmetry": "B2", "allowed_in": "Raman and infrared", "gruneisen_parameter": 2.0, "slope_cm-1_per_GPa": 2.5, "kinetic_energy_and_motion": "Cu 75%, Ge 16%"}, {"frequency_cm-1": 110, "symmetry": "A1", "allowed_in": "Raman and infrared", "gruneisen_parameter": 1.2, "slope_cm-1_per_GPa": 1.6, "kinetic_energy_and_motion": "Cu 86%"}, {"frequency_cm-1": 153, "symmetry": "A1", "allowed_in": "Raman and infrared", "gruneisen_parameter": 2.5, "slope_cm-1_per_GPa": 4.8, "kinetic_energy_and_motion": "Cu 58%, Ge 29%"}, {"frequency_cm-1": 159, "symmetry": "B2", "allowed_in": "Raman and infrared", "gruneisen_parameter": 2.0, "slope_cm-1_per_GPa": 3.8, "kinetic_energy_and_motion": "Cu 70%, Ge 19%"}, {"frequency_cm-1": 239, "symmetry": "B1", "allowed_in": "Raman and infrared", "gruneisen_parameter": 2.2, "slope_cm-1_per_GPa": 6.4, "kinetic_energy_and_motion": "S 68%, Ge 21%; stretches Ge–S"}, {"frequency_cm-1": 256, "symmetry": "B2", "allowed_in": "Raman and infrared", "gruneisen_parameter": 2.04, "slope_cm-1_per_GPa": 6.4, "kinetic_energy_and_motion": "S 79%; stretches Cu–S"}, {"frequency_cm-1": 270, "symmetry": "B1", "allowed_in": "Raman and infrared", "gruneisen_parameter": 2.14, "slope_cm-1_per_GPa": 7.1, "kinetic_energy_and_motion": "S 81%; stretches Cu–S"}, {"frequency_cm-1": 275, "symmetry": "A1", "allowed_in": "Raman and infrared", "gruneisen_parameter": 1.84, "slope_cm-1_per_GPa": 6.2, "kinetic_energy_and_motion": "S 71%, Ge 17%; stretches Cu–S"}, {"frequency_cm-1": 277, "symmetry": "A2", "allowed_in": "Raman", "gruneisen_parameter": 2.12, "slope_cm-1_per_GPa": 7.2, "kinetic_energy_and_motion": "S 81%, Cu 19%; stretches Cu–S"}, {"frequency_cm-1": 278, "symmetry": "B2", "allowed_in": "Raman and infrared", "gruneisen_parameter": 1.89, "slope_cm-1_per_GPa": 6.4, "kinetic_energy_and_motion": "S 98%; stretches Cu–S"}, {"frequency_cm-1": 313, "symmetry": "A1", "allowed_in": "Raman and infrared", "gruneisen_parameter": 1.68, "slope_cm-1_per_GPa": 6.5, "kinetic_energy_and_motion": "S 96%; stretches Ge–S and Cu–S"}, {"frequency_cm-1": 377, "symmetry": "A1", "allowed_in": "Raman and infrared", "gruneisen_parameter": 1.5, "slope_cm-1_per_GPa": 6.9, "kinetic_energy_and_motion": "S 80%, Ge 19%; stretches Ge–S"}, {"frequency_cm-1": 397, "symmetry": "B2", "allowed_in": "Raman and infrared", "gruneisen_parameter": 1.34, "slope_cm-1_per_GPa": 6.5, "kinetic_energy_and_motion": "S 70%, Ge 30%; stretches Ge–S"}], "bulk_modulus_GPa": 82, "percent_change_of_axes_for_1_percent_of_volume": {"a": 0.37, "b": 0.31, "c": 0.31}}, "structure": {"cell": {"a": 3.748, "b": 11.105, "c": 5.277}, "sites": [["Cu", "4d", 0, 0.3334, 0], ["Ge", "2a", 0, 0, 0.0304], ["S", "2b", 0, 0.5, 0.2591], ["S", "4d", 0, 0.1678, 0.2562]], "relaxed_in": "r²SCAN", "starting_structure": "a calculated one from the Materials Project"}, "ground_state": {"method": "r²SCAN", "program": "dft", "energy_above_hull_meV_per_atom": 11, "magnetic_order": "none"}, "notes_on_the_results": {"notes": ["If it's really a metal, free electrons largely hide the infrared lines.", "A separate calculation of its harmonic spectrum, by frozen waves, found no imaginary mode at its own wavevectors."]}, "run_times": {"this_property": ["r²SCAN relaxation in a fixed cell, 6 runs (6 atoms, 960 k-points): from 12 s (2 steps) to 22 s (5 steps) on 16 vCPUs, summing to 1.8 min.", "r²SCAN DFPT Γ-point phonons with their ground state, 3 runs (6 atoms, 960 k-points): 9.1 to 11 min each on 16 vCPUs (AMD EPYC), summing to 30 min.", "Together these used 8.4 vCPU-hours."]}}